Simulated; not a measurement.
{"material": "5 layers of MoS₂, stacked as AbA CaC AbA CaC AcA", "series": ["5 layers of MoS₂: the stacking changes"], "method": "Plane-wave PAW DFT in VASP, with static nuclei and a dipole correction, for a free-standing stack. It's relaxed in r²SCAN+rVV10 at 380 eV and 12×12 k-points, and again in each of rev-vdW-DF2, optB86b-vdW and LDA, on that method's own lattice. The lattice is the lone layer's. HSE06-D3(BJ) gives single points on the r²SCAN+rVV10 structures, at 350 eV and 6×6 k-points. Levels are generalised Kohn–Sham ones, on the mesh and the lines of symmetry, or for HSE06 on its mesh and at the main method's edges and valleys. Spin–orbit coupling is left out unless it's named, and starts with spin were tried in r²SCAN+rVV10. Each layer's type of structure is assumed, and it may never have been made in that form. The stacking is chosen, and keeps its threefold symmetry. It needn't be the lowest. The FFT grids are set by hand, so that compared runs share them, and VASP warns wherever one is under its accurate size.", "definitions": "A stacking's letters are its planes' sites from the bottom, with capitals for the anions and a space between layers. Two layers are parallel if the sites run the same way from the first plane of each to its second. The binding energy is against the layers alone on the same lattice, per area of one interface, and a spacing is between the facing planes of atoms. The potential's step is the electrostatic potential in the vacuum above less that below, and so is positive where the dipole points up. An electron's vacuum level is that much higher below than above. The polarisation is the dipole per area, which is ε₀ times the step. The moved electrons are those that cross the middle of a gap as the layers are put together.", "known_errors": ["Against measurements, r²SCAN+rVV10's mean absolute error, as a share of their mean, is 16% for the steps of BN's and four dichalcogenides' parallel stacks of 2 to 6 layers (chiefly Wang et al., arXiv:2108.07659, and Cao et al., arXiv:2407.20303; 14 values, mostly too low; 18% in changes between like cases, with 13 of 16 the right way; mark met); 0.3% for hexagonal layers' lattice constants, against their bulk crystals' (11 values, mostly too high; 2.2% in changes between like cases, with 53 of 53 the right way; mark met); 1.6% for the distances between layers' middles, against their bulk crystals' (13 values, mostly too high; 3.4% in changes between like cases, with 67 of 67 the right way; mark met). The marks are our own, and were set beforehand.", "r²SCAN+rVV10's steps are 10% off measured ones in bilayers and 20% in thicker stacks, for BN and dichalcogenides. It puts MoS₂'s above those of WS₂, MoSe₂ and WSe₂, where the one study of all four puts it lowest.", "The LDA has no long-range dispersion. Its binding energies in an early sample of bilayers differ from r²SCAN+rVV10's by 34% (144 cases, mostly below, and 50% at worst).", "Band edges and gaps weren't checked against measurements. These methods' gaps, HSE06's included, are usually under a free layer's quasiparticle gap."], "layers": [{"layer": "MoS₂", "structure": "trigonal prismatic (H)", "r²SCAN+rVV10": {"own_lattice_constant_A": 3.171, "strain_percent": 0.0, "size_of_its_own_step_V": 0.0}}], "each_layer_against_the_one_below": ["parallel", "parallel", "parallel", "antiparallel"], "lattice_constant_A": {"r²SCAN+rVV10": 3.171, "rev-vdW-DF2": 3.163, "optB86b-vdW": 3.161, "LDA": 3.12}, "binding_energy_meV_per_A2": {"r²SCAN+rVV10": 22.19, "LDA": 12.65}, "spacings_from_the_bottom_A": {"r²SCAN+rVV10": [3.101, 3.092, 3.092, 3.119], "rev-vdW-DF2": [3.019, 3.017, 3.017, 3.042], "optB86b-vdW": [3.037, 3.035, 3.035, 3.06], "LDA": [2.896, 2.898, 2.898, 2.926]}, "potential's_step_mV": {"r²SCAN+rVV10": 55.5, "rev-vdW-DF2": 62.9, "optB86b-vdW": 59.3, "LDA": 83.4, "HSE06-D3(BJ)": 50.7}, "methods_agree_on_its_sign": "yes", "polarisation_pC_per_m": {"r²SCAN+rVV10": 0.491, "rev-vdW-DF2": 0.557, "optB86b-vdW": 0.525, "LDA": 0.738, "HSE06-D3(BJ)": 0.449}, "rise_of_the_mean_potential_at_the_atoms_from_each_layer_to_the_next_mV": {"r²SCAN+rVV10": [61.8, -54.2, 54.0, -7.7], "rev-vdW-DF2": [70.1, -60.2, 60.0, -9.0], "rev-vdW-DF2 with spin–orbit coupling": [70.1, -60.1, 59.8, -9.0], "optB86b-vdW": [65.6, -56.7, 56.3, -7.9], "LDA": [94.3, -78.8, 78.2, -13.6], "HSE06": [56.4, -49.8, 49.6, -6.7]}, "electrons_moved_up_across_each_gap_1e12_per_cm2": {"r²SCAN+rVV10": [-1.81, 1.81, -1.78, 0.1]}, "gap_eV": {"r²SCAN+rVV10": 1.102, "rev-vdW-DF2": 0.938, "rev-vdW-DF2 with spin–orbit coupling": 0.916, "optB86b-vdW": 0.971, "LDA": 0.8, "HSE06": 1.511}, "valence_and_conduction_edges_against_the_vacuum_above_eV": {"r²SCAN+rVV10": [-5.489, -4.387], "rev-vdW-DF2": [-5.497, -4.559], "rev-vdW-DF2 with spin–orbit coupling": [-5.494, -4.578], "optB86b-vdW": [-5.472, -4.501], "LDA": [-5.377, -4.577], "HSE06": [-5.729, -4.218]}, "their_places": {"r²SCAN+rVV10": ["Γ, with 6%, 27%, 42%, 21% and 3% on the layers from the bottom", "K, with 0%, 50%, 0%, 50% and 0% on the layers from the bottom"], "rev-vdW-DF2 with spin–orbit coupling": ["Γ, with 6%, 28%, 42%, 21% and 3% on the layers from the bottom", "0.53 of the way from Γ to K, with 6%, 23%, 24%, 33% and 13% on the layers from the bottom"], "HSE06": ["Γ, with 6%, 27%, 41%, 22% and 3% on the layers from the bottom", "K, with 0%, 50%, 0%, 50% and 0% on the layers from the bottom"]}, "r²SCAN+rVV10_structure": {"cell_A": [[2.7463, -1.5856, 0.0], [2.7463, 1.5856, 0.0], [0.0, 0.0, 43.0]], "fractional_positions": {"S": "0.0000 0.0000 0.1747; 0.0000 0.0000 0.2472; 0.6667 0.6667 0.3193; 0.6667 0.6667 0.3918; 0.0000 0.0000 0.4637; 0.0000 0.0000 0.5362; 0.6667 0.6667 0.6081; 0.6667 0.6667 0.6805; 0.0000 0.0000 0.7531; 0.0000 0.0000 0.8256", "Mo": "0.3333 0.3333 0.2109; 0.0000 0.0000 0.3555; 0.3333 0.3333 0.4999; 0.0000 0.0000 0.6443; 0.6667 0.6667 0.7893"}}, "run_times": ["r²SCAN+rVV10 relaxation in VASP, 3 runs (3 atoms): 91 to 119 s each on 8 vCPUs (AMD EPYC).", "r²SCAN+rVV10 relaxation in VASP (15 atoms): 705 s on 16 vCPUs (AMD EPYC).", "r²SCAN+rVV10 single point and bands in VASP (15 atoms): 330 s on 32 vCPUs (AMD EPYC).", "rev-vdW-DF2 relaxation in VASP, 3 runs (3 to 15 atoms): 71 to 521 s each on 8 vCPUs (AMD EPYC).", "rev-vdW-DF2 single point and bands in VASP (15 atoms): 282 s on 16 vCPUs (AMD EPYC).", "rev-vdW-DF2 single point and bands with spin–orbit coupling in VASP (15 atoms): 1,347 s on 32 vCPUs (AMD EPYC).", "optB86b-vdW relaxation in VASP, 3 runs (3 to 15 atoms): 59 to 742 s each on 8 vCPUs (AMD EPYC).", "optB86b-vdW single point and bands in VASP (15 atoms): 311 s on 16 vCPUs (AMD EPYC).", "LDA relaxation in VASP, 3 runs (3 to 15 atoms): 29 to 1,000 s each on 8 vCPUs (AMD EPYC).", "LDA single point and bands in VASP (15 atoms): 313 s on 16 vCPUs (AMD EPYC).", "r²SCAN+rVV10 single points with spin in VASP (15 atoms): 1,474 s on 16 vCPUs (AMD EPYC).", "r²SCAN+rVV10 single points of the layers, together and alone, in VASP (15 atoms): 603 s on 16 vCPUs (Intel Xeon).", "HSE06-D3(BJ) single point in VASP (15 atoms): 1,094 s on 32 vCPUs (AMD EPYC)."]}